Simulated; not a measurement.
{"formula": "Mg3Pd12In", "space_group": "P4/mmm", "property": "optical response and colour of a metal", "method": {"name": "r²SCAN", "program": "dft", "known_error": "In our tests on 21 metals, its reflectance near 633 nm missed the measured one by 4 percentage points in the median, but by 19 to 28 in copper, TiN and AuAl₂, and in an earlier test by 38 in VN."}, "notes": ["The spectrum is that of independent particles, without local fields or spin–orbit coupling. The free electrons' damping isn't calculated, but taken as 0.1 eV. The transitions between bands are smeared by 0.1 eV, and their lifetimes, which would smooth peaks and dips, are left out.", "A reflectance is a flat surface's at normal incidence, and the colour is that of its mirror reflection in daylight. They and ε are means over polarisations. The film is free-standing and has that mean ε, and the sunlight is AM1.5G. The sphere is far smaller than the wavelength, and a value for a range is a mean over photon energy. The dip is the lowest clear local minimum from 390 to 750 nm, and its place is only rough.", "The lowest plasmon is taken as the first energy at which ε₁ rises through zero with an ε₂ under 2, or under 5 if that zero is sharp."], "structure": {"cell": {"a": 3.943, "c": 15.836}, "sites": [["Mg", "1a", 0, 0, 0], ["Mg", "2g", 0, 0, 0.2482], ["Pd", "1c", 0.5, 0.5, 0], ["Pd", "1d", 0.5, 0.5, 0.5], ["Pd", "2h", 0.5, 0.5, 0.2465], ["Pd", "4i", 0, 0.5, 0.1235], ["Pd", "4i", 0, 0.5, 0.3716], ["In", "1b", 0, 0, 0.5]], "relaxed_in": "r²SCAN", "starting_structure": "a calculated one from the Alexandria database"}, "values": {"unscreened_plasma_energy_of_free_electrons_eV": 4.6, "least_unscreened_plasma_energy_over_polarisations_eV": 4.24, "polarisation_of_plasmon_and_onset": "across c", "lowest_plasmon_eV": null, "interband_onset_eV": null, "reflectance_percent": {"450 nm": 62, "550 nm": 58, "633 nm": 59, "650 nm": 59}, "permittivity_at_633_nm": {"ε1": -5.1, "ε2": 19}, "dip_in_reflectance": {"wavelength_nm": 540, "reflectance_percent": 58}, "interband_ε2": {"0.5 eV": 108, "0.75 eV": 54, "1 eV": 25, "1.25 eV": 17, "1.5 eV": 18, "2 eV": 18, "3 eV": 9.5, "5 eV": 4.7}, "plasmonic_quality_−ε1/ε2_at_633_nm": 0.27, "colour_CIELAB": {"L*": 81, "a*": 1, "b*": -3, "C*": 3}, "sunlight_absorbed_by_an_opaque_piece_percent": 33, "daylight_through_a_10_nm_film_percent": 24, "width_of_hyperbolic_range_eV": 0.0, "absorption_of_a_small_sphere_in_water_um2_per_um3": {"400 to 700 nm": 17, "700 to 1350 nm": 5.6}, "mean_interband_ε2_from_800_to_2500_nm": 37}, "ground_state": {"method": "r²SCAN", "program": "dft", "energy_above_hull_meV_per_atom": 17, "magnetic_order": "none"}, "notes_on_the_results": {"notes": ["The free electrons' plasma energy is 4.60 eV (4.8 across c and 4.2 along c). The plasmon is given for light polarised across c, where the crystal conducts best. That polarisation's ε₁ first rises through zero at 7.21 eV, but with an ε₂ of 2.6 that is too damped to count as a plasmon. With such a loss a zero counts only if its width is under a fifth of its energy, and this one's width is 5.85 eV. That polarisation has no plasmon up to 24 eV.", "For light polarised across c, the ε₂ of the transitions between bands is already over 1 at 0.3 eV, the lowest energy that is looked at, so no onset is given.", "The absorption of a small sphere of it in water has no strong, clear peak between 0.5 and 5 eV, but rises to 106 μm² per μm³ by 5 eV. The sphere's plasmon needs ε₁ near −3.5 and a small ε₂."]}, "run_times": {"this_property": ["r²SCAN single point with independent-particle optics (16 atoms, 256 k-points, 128-point k-mesh for the optics, 268 bands, k·p interpolation between the k-points): 8.0 min on 4 vCPUs (Intel Xeon)."]}}